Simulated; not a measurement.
{"formula": "TlMn(PO4)2", "space_group": "R-3", "property": "magnetocrystalline anisotropy and orbital moments", "method": {"name": "r²SCAN with spin–orbit coupling, by second variation with a local stand-in for r²SCAN's exchange–correlation kernel in the spins' response", "program": "dft", "known_error": "On 20 ferromagnetic metals in our tests, given their measured structures and orders, it had the measured easy direction for 15 and the anisotropy constant within a factor of two for 10, but another order can reverse its sign."}, "notes": ["These values belong to the calculated collinear order, which may well not be the real one, and another order would have others.", "The finest k-mesh has 2,048 points, with 87 empty bands and a smearing of 0.1 eV.", "An element's sites are numbered as they come in the structure.", "The remaining notes are on the crystal's structure and ground state.", "r²SCAN+U can choose the wrong magnetic order, or give one to a crystal that really has none."], "caution": "The crystal's structure or ground state is in some doubt; see the notes after the results.", "values": {"anisotropy_constant_MJ_per_m3": null}, "structure": {"cell": {"a": 4.669, "c": 22.521}, "sites": [["Tl", "3a", 0, 0, 0], ["Mn", "3b", 0, 0, 0.5], ["P", "6c", 0, 0, 0.2373], ["O", "6c", 0, 0, 0.306], ["O", "18f", 0.0059, 0.3685, 0.8833]], "relaxed_in": "r²SCAN+U (U = 1.7 eV on Mn)", "starting_structure": "a calculated one from the Alexandria database"}, "ground_state": {"method": "r²SCAN+U", "program": "dft", "energy_above_hull_meV_per_atom": 96, "magnetic_order": "ferromagnetic", "kind_of_order_is_decided_in_this_method": false}, "notes_on_the_results": {"notes": ["None of the figures below is given as a value, since it is an oxide or a halide that comes out as a metal, which is often false and then spoils the anisotropy.", "Spin–orbit coupling is added to the collinear state by second variation. In r²SCAN the spin moments within atomic spheres are Tl −0.09, Mn 2.49, O1 −0.08 μB. This calculation leaves out the U, so its moments and gap differ from the ground state's. The net spin moment gives μ₀M = 0.22 T.", "The spins come out lying in the plane at right angles to c. Along c they cost 0.0101 meV per magnetic atom more, so K = −0.0114 MJ/m³, to within about 0.0004 from the k-points and their smearing.", "Orbital moments within atomic spheres, in second variation, with the spins along c and then along a, and positive where parallel to the atom's spin: Mn −0.017 and −0.018 μB.", "The remaining notes are on the crystal's structure and ground state.", "The magnetic order is undecided, since the lowest states are too close to rank with confidence.", "The ground state's Fermi level lies about 0.4 eV below a gap of about 1.5 eV, with 1 hole between them for every 12 atoms.", "The crystal comes out as a metal with its U, which suits insulators: a U favours moments, and an order of charges or orbitals that would open a gap can be missed."]}, "run_times": {"this_property": ["r²SCAN single point with force-theorem magnetic anisotropy, 2 runs (12 atoms, 256 k-points, spin-polarised): 23 s and 82 s (2,048-point k-mesh for the non-self-consistent bands) on 16 vCPUs (Intel Xeon).", "pymatgen, Ewald sums of magnetic dipoles: 2 s on 4 vCPUs (AMD EPYC).", "Together these used 28 vCPU-minutes."]}}